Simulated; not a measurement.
{"formula": "MnVS4", "space_group": "P2/m", "property": "band gap", "method": {"name": "HSE06, without phonons or spin–orbit coupling", "program": "dft", "known_error": "In our tests HSE06 and r²SCAN disagreed on which magnets are half-metals, as on Co₂MnSi and Co₂FeSi, and we have no test of one spin's gap against measurement."}, "notes": ["HSE06 exaggerates a metal's splitting of the spins, and can make a half-metal of one that really has no such gap, or no moments.", "The calculation keeps the crystal's symmetry, so it could miss a gap that needs orbitals or charges to order, or atoms to pair.", "The remaining notes are on the crystal's structure and ground state.", "Without a U, r²SCAN+rVV10 can turn an insulating sulfide or selenide with moments into a metal, as r²SCAN did GaV₄S₈ in our tests, though most such metals had no gap in HSE06 either.", "r²SCAN+rVV10 can give a metal moments that are too large, or that the real one lacks, and can choose the wrong order."], "caution": "The crystal's structure or ground state is in some doubt; see the notes after the results.", "values": {"band_gap_eV": 0.0}, "structure": {"cell": {"a": 5.841, "b": 3.302, "c": 5.586, "beta": 89.76}, "sites": [["Mn", "1a", 0, 0, 0], ["V", "1e", 0.5, 0.5, 0], ["S", "2m", 0.3303, 0, 0.7558], ["S", "2n", 0.164, 0.5, 0.2398]], "relaxed_in": "r²SCAN+rVV10", "starting_structure": "a calculated one from the Alexandria database"}, "ground_state": {"method": "r²SCAN+rVV10", "program": "dft", "energy_above_hull_meV_per_atom": 32, "band_gap_eV": 0.0, "magnetic_order": "ferromagnetic", "kind_of_order_is_decided_in_this_method": false}, "notes_on_the_results": {"notes": ["It is a half-metal in HSE06: the minority spin has a gap of 1.27 eV, with the Fermi level about 0.1 eV above the gap's lower edge.", "In r²SCAN+rVV10 it isn't a half-metal.", "The remaining notes are on the crystal's structure and ground state.", "The crystal's relaxation moved far from the starting structure.", "The magnetic order is undecided, since the lowest states are too close to rank with confidence."]}, "run_times": {"this_property": ["HSE06 single point with band energies, 2 runs (6 atoms, 160 k-points, bands at 11 k-points, spin-polarised): 37 to 52 s each on 16 vCPUs.", "PBEsol+U single point, 7 runs (6 atoms, 45 k-points, spin-polarised): 6 to 13 s each on 4 vCPUs, summing to 65 s.", "PBEsol+U search for the lowest filling of the orbitals (6 atoms, 45 k-points, spin-polarised, light settings): 53 s on 4 vCPUs (Intel Xeon).", "PBEsol+U single point (6 atoms, 45 k-points, spin-polarised): 34 s on 4 vCPUs (Intel Xeon).", "Together these used 34 vCPU-minutes."]}}